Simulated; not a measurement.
{"material": "amorphous GeO₂", "defect": "Ni in place of Ge", "method": "These results are calculated by density functional theory, in the hybrid HSE06 unless a key names another functional. The film is modelled by 6 periodic cells, with no surface, which were chosen from 11 for a low energy and a wide gap. First the learned potential PET-MAD-S 1.6 quenched them from the melt at about 60 K/ps, with springs to keep hot anions from pairing. r²SCAN then aged each by keeping whichever of over 100 local disturbances lowered it, and r²SCAN+rVV10 relaxed it to zero stress. Plain r²SCAN then relaxed its atoms once more. Each site is a random Ge atom of a cell. The film only relaxes about the defect, and isn't melted or annealed with it, so an impurity that was there during growth may be bonded otherwise. Our plane-wave PAW DFT code relaxed each charge at fixed volume and spin, first in r²SCAN (500 eV) from distorted starts and from the neighbouring charges' structures, and then in HSE06 (450 eV) from the best of those, at the k-point (¼, ¼, ¼), with Γ too for the band edges. Spin–orbit coupling and zero-point motion are left out. Charged cells have Kumagai and Oba's correction, and vertical levels that of Gake et al., both in our own code, with the film's dielectric constants from perturbation theory in r²SCAN, at Γ in one to three of its cells.", "known_error": "In our tests, mostly on vacancies, H and main-group guests in oxides and nitrides, a site's thermodynamic level in HSE06 moved by 0.05 eV in VASP at the same structures (root mean square), by 0.2 in a cell four times as large, and by 0.2 with 60% more starts, which moved a mean of six sites by 0.1. Most hardly moved, and a few by 1 eV or more. Those starts moved HSE06's vertical levels by 0.4 eV, and formation energies in both HSE06 and r²SCAN by 0.2, apart from two sites in Si₃N₄. Where we compared them, HSE06's gaps of such cells lay from about 1.5 eV under measured ones (SiO₂ and AlN) to about 1 over (Nb₂O₅), so whether a level near an edge is in a real film's gap isn't settled.", "check_against_measurements": "In HSE06, eleven vertical levels in amorphous oxides were 0.9 eV from measured absorption, photoemission and detrapping energies (root mean square), which misses our bar of 0.6, though an absorption also has the attraction that these leave out. The error in a change was 1.2 eV, against 2.1 for predicting none. HSE06's thermodynamic levels in two silicate glasses failed against redox potentials in melts: under 80% of pairs were in order, and changes were worse than predicting none. A melt compensates each charge and these cells don't, and the errors follow the defect's charge, by about 1 eV for each unit.", "definitions": "A level is the Fermi level at which two relaxed charges are equal in energy, whatever barrier lies between them. A vertical level keeps the atoms of its first charge, and has no attraction between electron and hole. Each method's edges are its own highest filled and lowest empty levels of the same cell with nothing added. They can be tail states, and they and the film's own traps can lie on the miscoordinated atoms that a fast quench leaves. U is the level at which a charge gains an electron less that at which it loses one. It is given only at sites where every carrier is on or beside the defect, and the spin on the Ni changes in both steps with no bond between anions made or broken, so its mean needn't be the difference of the mean levels. A carrier counts as spread if under about half of it lies in a sphere of 15 atoms' volume. So small a cell can't hold a shallow, hydrogen-like state. A state with no unpaired electron is spin-restricted. Each method has its own state of each charge, which is the lowest that it found, except that one with a spread carrier has to be 0.7 eV lower to count, and one with a carrier trapped elsewhere 0.5 eV. Charges that weren't tried can be lower, as the film itself can trap further carriers. A bond is any contact within 0.45 Å of the covalent radii's sum that no third atom bridges at over 80°. Formation energies have the Fermi level at the method's own valence edge, and exchange atoms with fcc Ni and Ge. They leave out what the glass itself gained, where undoing the defect shows a gain. If the Ni held all the change, its formal valence would be the charge plus 4. An atom's spin or share is that in its Voronoi cell.", "charges_tried": ["+1", "0", "−1", "−2"], "charges_left_out_as_too_large_for_the_cell": ["−3"], "site": "6 of 6", "place_angstrom": [1.39, 0.42, 5.83], "bonds_of_the_Ge_that_was_there_in_r2scan": "O at 1.75, O at 1.75, O at 1.75, O at 1.78 Å", "the_host_cells_atoms_by_number_of_bonds_in_r2scan": {"Ge": {"4": 36}, "O": {"2": 72}}, "structure_before_relaxing_made_from_the_r2scan_host": {"lattice_angstrom": [[12.216, -0.336, -0.375], [-0.352, 12.298, 0.174], [-0.378, 0.186, 11.481]], "positions_angstrom": {"Ge1": [4.86, 0.44, 0.19], "Ge2": [6.83, 8.52, 10.1], "Ge3": [-0.54, 3.35, 10.43], "Ge4": [0.73, 9.36, 10.86], "Ge5": [4.32, 2.21, 8.97], "Ge6": [9.07, 8.0, 1.31], "Ge7": [5.92, 10.61, 8.27], "Ge8": [1.84, 3.31, 5.37], "Ge9": [2.24, 6.26, 4.77], "Ge10": [1.4, 2.48, 8.1], "Ge11": [11.34, 9.26, 7.46], "Ge12": [0.03, 0.58, 3.05], "Ge13": [2.13, 7.08, 8.0], "Ge14": [7.05, 9.04, 5.98], "Ge15": [1.27, 8.75, 3.51], "Ge16": [6.58, 1.39, 7.22], "Ge17": [6.08, 2.75, 1.65], "Ge18": [10.29, 5.98, 3.48], "Ge19": [3.29, 4.46, 1.14], "Ge20": [4.14, 5.23, 9.86], "Ge21": [1.81, 9.72, 6.42], "Ge22": [4.03, 10.02, 10.54], "Ge23": [-0.35, 6.58, 10.3], "Ge24": [3.63, 7.49, 2.4], "Ge25": [1.88, 1.79, 1.03], "Ge26": [6.91, 4.95, 11.27], "Ge27": [7.38, 5.02, 2.96], "Ge28": [11.21, 3.07, 3.67], "Ge29": [9.01, 1.97, 5.55], "Ge30": [6.43, 7.96, 3.19], "Ge31": [9.42, 6.96, 6.29], "Ge32": [11.46, 10.01, 1.29], "Ge33": [9.22, 1.82, 8.48], "Ge34": [9.28, 11.52, 6.87], "Ge35": [8.71, 6.24, 9.04], "O36": [11.63, 1.87, 2.5], "O37": [2.03, 3.4, 1.7], "O38": [2.29, 3.55, 7.04], "O39": [2.88, 4.55, 10.86], "O40": [0.54, 10.41, 0.48], "O41": [0.18, 3.42, 8.85], "O42": [-0.02, 9.72, 9.33], "O43": [9.75, 2.62, 7.01], "O44": [10.88, 11.55, 1.84], "O45": [1.59, 0.6, 2.27], "O46": [3.52, 6.52, 8.88], "O47": [2.37, 8.69, 2.14], "O48": [0.56, 1.89, -0.12], "O49": [5.15, 1.23, 10.16], "O50": [9.58, 0.33, 5.34], "O51": [1.99, 6.26, 6.47], "O52": [7.41, 7.42, 8.84], "O53": [8.11, 7.6, -0.08], "O54": [2.33, 1.67, 4.97], "O55": [-0.35, 4.98, 11.04], "O56": [7.47, 2.04, 8.59], "O57": [10.27, 6.95, 2.03], "O58": [6.99, 3.31, 3.04], "O59": [6.51, 3.29, 11.62], "O60": [4.78, 3.91, 1.82], "O61": [9.41, 0.08, 8.22], "O62": [2.63, 1.84, 9.15], "O63": [5.15, 8.23, 2.01], "O64": [6.4, 11.95, 7.29], "O65": [4.89, 1.72, 7.39], "O66": [8.73, 5.37, 3.98], "O67": [9.08, 5.65, 7.42], "O68": [2.01, 11.43, 6.69], "O69": [8.31, 10.18, 6.35], "O70": [6.22, 6.23, 3.46], "O71": [10.04, 9.28, 0.63], "O72": [10.02, 8.15, 7.45], "O73": [4.78, 3.89, 8.95], "O74": [5.81, 9.23, 7.19], "O75": [5.75, 1.04, 1.59], "O76": [2.24, 9.49, 4.76], "O77": [9.56, 2.81, 4.15], "O78": [-0.15, 12.2, 4.83], "O79": [3.34, 1.26, 0.28], "O80": [10.88, 10.87, 7.05], "O81": [10.2, 6.75, 9.81], "O82": [3.65, 7.04, 4.11], "O83": [11.3, 4.65, 2.97], "O84": [0.3, 7.75, 11.42], "O85": [0.6, 6.76, 8.8], "O86": [2.43, 4.57, 4.33], "O87": [7.99, 8.47, 2.6], "O88": [8.1, 4.91, 10.01], "O89": [4.17, 11.19, 11.86], "O90": [10.01, 2.49, 9.87], "O91": [5.13, 8.65, 10.6], "O92": [2.62, 8.74, 7.64], "O93": [0.89, 7.09, 3.99], "O94": [7.26, 2.0, 5.72], "O95": [0.08, 3.34, 5.4], "O96": [2.45, 9.33, 10.61], "O97": [4.36, 10.87, 9.03], "O98": [10.63, 6.73, 5.05], "O99": [-0.19, 9.58, 3.14], "O100": [7.88, 5.41, 1.32], "O101": [7.87, 7.52, 5.71], "O102": [6.14, 9.1, 4.48], "O103": [7.12, 10.16, 9.5], "O104": [0.17, 9.12, 6.52], "O105": [5.48, 5.87, 10.8], "O106": [0.64, 1.18, 7.22], "O107": [3.06, 6.14, 1.46], "Ni108": [1.39, 0.42, 5.83]}}, "gap_in_hse06_ev": 5.16, "gap_in_r2scan_ev": 3.88, "levels": [{"charges": "+1/0", "above_valence_edge_in_hse06_ev": 1.69, "below_conduction_edge_in_hse06_ev": 3.47, "above_valence_edge_in_r2scan_ev": 0.08}, {"charges": "0/−1", "above_valence_edge_in_hse06_ev": 1.75, "below_conduction_edge_in_hse06_ev": 3.4, "above_valence_edge_in_r2scan_ev": 1.52}, {"charges": "−1/−2", "above_valence_edge_in_hse06_ev": 4.43, "below_conduction_edge_in_hse06_ev": 0.73, "above_valence_edge_in_r2scan_ev": 3.79}], "vertical_levels": [{"from_charge": "+1", "to_charge": "0", "above_valence_edge_in_hse06_ev": 3.19, "below_conduction_edge_in_hse06_ev": 1.96}, {"from_charge": "0", "to_charge": "−1", "above_valence_edge_in_hse06_ev": 2.9, "below_conduction_edge_in_hse06_ev": 2.26}, {"from_charge": "−1", "to_charge": "0", "above_valence_edge_in_hse06_ev": 0.78, "below_conduction_edge_in_hse06_ev": 4.38}, {"from_charge": "−1", "to_charge": "−2", "above_valence_edge_in_hse06_ev": 5.62, "below_conduction_edge_in_hse06_ev": -0.46, "notes_on_hse06": ["Here it lies within the conduction band."]}, {"from_charge": "−2", "to_charge": "−1", "above_valence_edge_in_hse06_ev": 3.21, "below_conduction_edge_in_hse06_ev": 1.95}], "u_by_charge_in_hse06_ev": {"−1": 2.67}, "states_in_hse06": [{"charge": "+1", "unpaired_electrons": 3, "carriers": "on or beside the defect", "lowest_of_the_charges_tried_at_fermi_levels": "below 1.69 eV", "formation_energy_in_r2scan_ev": 4.55, "correction_included_in_hse06_ev": 0.27, "bonds_of_the_added_Ni": "O at 1.75, O at 1.78, O at 1.92, O at 1.96 Å", "new_bonds_between_anions": ["O54–O106 at 1.45 Å"], "atoms_with_most_spin": [{"atom": "Ni108", "spin": 2.1}, {"atom": "O68", "spin": 0.34, "from_the_added_atom_angstrom": 1.8, "bonds": "Ge at 1.74, Ni at 1.78 Å"}, {"atom": "O78", "spin": 0.32, "from_the_added_atom_angstrom": 1.7, "bonds": "Ge at 1.73, Ni at 1.75 Å"}], "other_minima": [{"uncorrected_energy_over_this_in_hse06_ev": 0.99, "unpaired_electrons": 3}, {"uncorrected_energy_over_this_in_hse06_ev": 1.0, "unpaired_electrons": 5}, {"uncorrected_energy_over_this_in_hse06_ev": 1.2, "unpaired_electrons": 3}, {"uncorrected_energy_over_this_in_hse06_ev": 1.27, "unpaired_electrons": 3}, {"uncorrected_energy_over_this_in_hse06_ev": 1.41, "unpaired_electrons": 1}, {"uncorrected_energy_over_this_in_hse06_ev": 1.45, "unpaired_electrons": 1}], "unpaired_electrons_tried_in_either_method": [1, 3, 5], "starts": {"HSE06": 10, "r²SCAN": 22}, "largest_force_ev_per_angstrom": 0.01, "relaxed_positions_of_atoms_that_moved_over_0.15_angstrom": {"Ge1": [4.75, 0.4, 0.31], "Ge3": [-0.66, 3.15, 10.58], "Ge6": [9.09, 8.17, 1.33], "Ge8": [1.46, 3.68, 5.71], "Ge19": [3.4, 4.54, 0.99], "Ge20": [4.23, 5.13, 9.71], "Ge25": [1.9, 1.85, 1.23], "Ge28": [11.02, 3.21, 3.77], "Ge29": [8.93, 2.05, 5.69], "Ge33": [9.13, 1.74, 8.63], "O36": [11.5, 1.95, 2.7], "O37": [2.2, 3.51, 1.68], "O38": [1.91, 3.88, 7.4], "O39": [2.94, 4.51, 10.73], "O41": [-0.12, 2.57, 9.01], "O43": [9.6, 2.63, 7.19], "O44": [11.08, 11.75, 1.65], "O45": [1.64, 0.92, 2.67], "O46": [3.62, 6.39, 8.7], "O48": [0.46, 1.92, 0.26], "O49": [5.06, 1.26, 10.33], "O50": [9.55, 0.42, 5.48], "O54": [1.8, 1.89, 5.64], "O55": [-0.25, 4.83, 10.81], "O56": [7.39, 1.86, 8.69], "O57": [10.26, 7.1, 2.05], "O59": [6.67, 3.18, 11.67], "O60": [4.92, 4.02, 1.61], "O65": [4.84, 1.46, 7.46], "O68": [1.75, 11.31, 6.85], "O70": [6.2, 6.34, 3.35], "O71": [10.05, 9.45, 0.66], "O73": [4.75, 3.74, 8.81], "O75": [5.6, 1.1, 1.69], "O77": [9.39, 2.91, 4.29], "O78": [-0.55, 12.12, 4.78], "O79": [3.13, 1.0, 0.36], "O82": [3.63, 6.94, 3.97], "O83": [11.15, 4.71, 2.92], "O86": [2.23, 4.54, 4.44], "O87": [7.98, 8.62, 2.58], "O90": [9.87, 2.38, 10.07], "O95": [-0.27, 3.75, 5.61], "O99": [-0.13, 9.73, 3.12], "O105": [5.57, 5.71, 10.66], "O106": [0.94, 1.48, 6.73], "O107": [3.2, 6.23, 1.24], "Ni108": [0.52, -0.31, 6.19]}}, {"charge": "0", "unpaired_electrons": 2, "carriers": "on or beside the defect", "lowest_of_the_charges_tried_at_fermi_levels": "above 1.69 eV and below 1.75 eV", "formation_energy_in_r2scan_ev": 4.63, "bonds_of_the_added_Ni": "O at 1.74, O at 1.75, O at 1.76, O at 1.77 Å", "atoms_with_most_spin": [{"atom": "Ni108", "spin": 1.5}, {"atom": "O68", "spin": 0.16, "from_the_added_atom_angstrom": 1.8, "bonds": "Ge at 1.75, Ni at 1.75 Å"}, {"atom": "O78", "spin": 0.15, "from_the_added_atom_angstrom": 1.8, "bonds": "Ni at 1.76, Ge at 1.76 Å"}, {"atom": "O106", "spin": 0.14, "from_the_added_atom_angstrom": 1.7, "bonds": "Ni at 1.74, Ge at 1.74 Å"}], "other_minima": [{"uncorrected_energy_over_this_in_hse06_ev": 0.05, "unpaired_electrons": 4}, {"uncorrected_energy_over_this_in_hse06_ev": 0.45, "unpaired_electrons": 0}], "unpaired_electrons_tried_in_either_method": [0, 2, 4], "starts": {"HSE06": 3, "r²SCAN": 27}, "failed_starts_in_either_method": {"It passed its time limit.": 1}, "largest_force_ev_per_angstrom": 0.028, "relaxed_positions_of_atoms_that_moved_over_0.15_angstrom": {"Ge8": [1.69, 3.36, 5.36], "Ge12": [0.19, 0.6, 3.07], "O36": [11.78, 1.89, 2.59], "O54": [1.99, 1.7, 4.82], "O68": [1.91, 11.37, 6.85], "O78": [0.06, 12.02, 4.74], "O95": [-0.05, 3.53, 5.47]}}, {"charge": "−1", "unpaired_electrons": 3, "carriers": "on or beside the defect", "lowest_of_the_charges_tried_at_fermi_levels": "above 1.75 eV and below 4.43 eV", "formation_energy_in_r2scan_ev": 6.15, "correction_included_in_hse06_ev": 0.31, "bonds_of_the_added_Ni": "O at 1.82, O at 1.82, O at 1.82, O at 1.88 Å", "atoms_with_most_spin": [{"atom": "Ni108", "spin": 2.15}, {"atom": "O106", "spin": 0.22, "from_the_added_atom_angstrom": 1.8, "bonds": "Ge at 1.71, Ni at 1.82 Å"}, {"atom": "O78", "spin": 0.21, "from_the_added_atom_angstrom": 1.8, "bonds": "Ge at 1.71, Ni at 1.82 Å"}, {"atom": "O68", "spin": 0.19, "from_the_added_atom_angstrom": 1.8, "bonds": "Ge at 1.71, Ni at 1.82 Å"}], "other_minima": [{"uncorrected_energy_over_this_in_hse06_ev": 0.46, "unpaired_electrons": 1}], "unpaired_electrons_tried_in_either_method": [1, 3], "starts": {"HSE06": 2, "r²SCAN": 15}, "largest_force_ev_per_angstrom": 0.024, "relaxed_positions_of_atoms_that_moved_over_0.15_angstrom": {"O41": [0.29, 3.52, 8.85], "O54": [2.21, 1.68, 4.79], "O95": [0.07, 3.52, 5.37]}}, {"charge": "−2", "unpaired_electrons": 2, "carriers": "on or beside the defect", "lowest_of_the_charges_tried_at_fermi_levels": "above 4.43 eV", "formation_energy_in_r2scan_ev": 9.94, "correction_included_in_hse06_ev": 1.21, "bonds_of_the_added_Ni": "O at 1.89, O at 1.91, O at 1.95, O at 2.02 Å", "atoms_with_most_spin": [{"atom": "Ni108", "spin": 1.75}], "unpaired_electrons_tried_in_either_method": [0, 2], "starts": {"HSE06": 1, "r²SCAN": 11}, "largest_force_ev_per_angstrom": 0.018, "relaxed_positions_of_atoms_that_moved_over_0.15_angstrom": {"Ge3": [-0.39, 3.38, 10.27], "Ge6": [9.04, 8.2, 1.4], "Ge8": [1.66, 3.25, 5.16], "Ge10": [1.4, 2.4, 7.92], "Ge12": [0.32, 0.68, 3.19], "Ge21": [1.87, 9.71, 6.58], "Ge29": [9.06, 1.9, 5.37], "Ge32": [11.48, 10.17, 1.38], "Ge33": [9.35, 1.81, 8.29], "Ge34": [9.41, 11.49, 6.71], "O36": [11.79, 1.92, 2.44], "O38": [2.36, 3.32, 6.76], "O41": [0.49, 3.62, 8.8], "O42": [-0.23, 9.67, 9.48], "O43": [9.78, 2.62, 6.79], "O44": [11.08, 11.77, 1.81], "O45": [1.72, 0.56, 2.08], "O48": [0.65, 1.91, -0.27], "O50": [9.64, 0.27, 5.18], "O51": [1.93, 6.11, 6.5], "O53": [8.1, 7.73, 0.02], "O54": [1.8, 1.69, 4.46], "O56": [7.61, 2.03, 8.47], "O57": [10.13, 7.03, 2.08], "O61": [9.48, 0.08, 8.04], "O62": [2.66, 1.81, 9.0], "O68": [2.01, 11.29, 7.12], "O71": [9.99, 9.49, 0.77], "O77": [9.54, 2.72, 3.94], "O78": [-0.13, 11.95, 4.71], "O79": [3.45, 1.46, 0.18], "O80": [10.94, 10.75, 6.96], "O83": [11.13, 4.69, 2.79], "O87": [7.9, 8.6, 2.65], "O90": [10.17, 2.51, 9.63], "O92": [2.77, 8.57, 7.59], "O94": [7.32, 1.88, 5.62], "O95": [-0.05, 3.67, 5.33], "O104": [0.3, 8.9, 6.73], "O106": [0.44, 1.23, 7.2], "Ni108": [1.44, 0.26, 5.85]}}]}